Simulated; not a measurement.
{"title": "A matched pair for the selective deposition of Mo: MoO₂Cl₂, with SiMe₃(NHSiMe₃) as the inhibitor, on Mo(110) and on SiO₂", "precursor": "MoO₂Cl₂ [dichlorodioxomolybdenum]", "inhibitor": "SiMe₃(NHSiMe₃) [hexamethyldisilazane]", "co-reactant": "H₂ [hydrogen]", "series": ["Selective deposition: MoO₂Cl₂ [dichlorodioxomolybdenum], after each inhibitor, on two surfaces. The first is bare Mo(110), and the second is amorphous SiO₂ with 4.1 OH per nm²"], "method": "Plane-wave PAW DFT, on periodic slabs. Learned potentials quenched any glass and proposed the poses and paths, and r²SCAN+rVV10 refined the lowest, so it gives the structures, bond lengths and charges. The other functionals' energies are single points on those structures, with hybrids only where the slab has a gap. A lower pose or path may exist, and only a few sorts of first reaction were searched. On a layer those were up to three sorts at what is left of the surface, and one attack on the inhibitor.", "known_errors": "Such calculations failed our test of whether they predict a measured selectivity. A kinetic rule, which we fixed beforehand, turned their energies into a call of growth on one surface, on the other, or with no selectivity. It was right for 22 of 50 published cases (44%), where always saying “no selectivity” is right for 25. Of the 25 selective cases it got 6 and had 3 backwards, and it called 9 of the other 25 selective. Where all the functionals agreed it was right for 19 of 38. On 24 further cases it got 11, as does that same guess. This tests the slabs, the energies and that rule together, and says nothing of any one energy's accuracy. The simpler comparisons of rates that are given here weren't tested themselves, and neither they nor the methods' agreement should be read as a forecast of whether or where a film grows. Each surface is one small, ideal patch, which is taken to stay as it is. A rate is that of the most reactive site that was found, however scarce, so a face with few such sites can seem as reactive as one with many. Steps, grain boundaries, dirt, later reactions, the precursor's decomposition in the gas and the growth of nuclei are left out, so a ratio of first steps' rates isn't a film's selectivity. This method's transition states missed our check against measurements: r²SCAN+rVV10 put 18 of 19, mostly of small molecules on silicon and metals, lower against the gas than experiments do, and was off by 0.38 eV on average (76% of their mean size, or 3.7 decades in a rate at 250 °C), and rev-vdW-DF2 by 0.30 eV (59%). A second check judged r²SCAN+rVV10's mean errors by pass marks that we fixed beforehand. Its measurements are mostly of small molecules, and its desorptions mostly of weakly bound ones, near 200 K. The 55 free-energy barriers to desorption from metals were 22% off, mostly too high, which passes, but is no better than guessing one value for all (rev-vdW-DF2 was 30% off, mostly too low, and misses). Without Au and Ag r²SCAN+rVV10's error is 32%, which would miss. The 31 on bare oxides and graphite were 18% off, which passes (rev-vdW-DF2 was 29% off, and misses). The 20 prefactors of desorption were 1.5 decades off, mostly too high, which only just passes, but is no better than guessing one value for all. The 16 free-energy barriers to a first reaction on metals were 26% off, mostly too low, which misses (rev-vdW-DF2 was 26% off, mostly too low, and misses). The 14 free-energy barriers to a layer's decomposition on metals were 51% off, mostly too high, which misses, and is no better than guessing one value for all (rev-vdW-DF2 was 50% off, and misses). The worst was four times too high, in a perfect layer that left its fragments no free site, and 3 more layers gave no value. The 10 chances that a precursor reacts at a collision were 4.2 decades off, too high in 8, which misses, and is no better than guessing one value for all (rev-vdW-DF2 was 4.0 decades off, too high in 8, and misses). About half of those references are our estimates from the dose that saturates a face, whereas the calculation is for its best site. The 12 chances that H₂ or CH₄ reacts at a collision with a metal were 1.6 decades off, too high in 12, which passes (rev-vdW-DF2 was 1.0 decades off, too high in 10, and passes). The 43 full layers' densities were 27% off, which misses. On metals the outcome was right for 42 of 43 molecules that react on heating, and 18 of 27 that leave whole, which misses. Another 5 of its slowest cases hadn't ended. No rate was checked for a precursor of Mo, Ru or Hf, on a native oxide, or for any precursor on a layer. The SiO₂ slab isn't in its lowest form. The values here count from the slab as it was prepared, unless they say otherwise.", "definitions": "Energies are electronic ones, in eV, with no zero-point term. A binding energy, a top and a reaction energy count from the surface and the molecule apart, and are negative where they lie lower. A reaction's top is its highest saddle, or what stands in for one, and its products may lie higher still. Its barrier is that top above the whole molecule's bound state, as it's given. No barrier was searched between that state and the gas or a path's start, so the desorption barrier is taken as the binding's size. A reaction's values are those of the site where its path was followed, and its product may lie lower at another. A table of the fastest reaction's rates takes each method's own fastest at each temperature. But on a layer each reaction's way in from the gas was followed too, and gives the top where it's the harder step. A layer's loss counts from the intact layer, with any co-reactant apart. It's that of one of the better-held molecules, so a weaker one may go sooner, and the last ones later. A method that has no value for it is given r²SCAN+rVV10's in the fates. Those and the uptakes are a freshly dosed layer's, before any co-reactant. A star marks what is bound to the surface, and ·H a molecule or ligand that has taken up a hydrogen.", "rates": {"about": "Rates are by transition-state theory, from each named method's energies on r²SCAN+rVV10's structures, with a value for each temperature. The spread is the range of the methods' logarithms. rev-vdW-DF2 and optB88-vdW are close kin, so their agreement shows little. Gases are ideal, with their translation, rigid rotation, symmetry number and spin. Calculated vibrations are r²SCAN+rVV10's harmonic ones, of the whole molecule and of the surface's light atoms that it engages. A small imaginary one counts as real, and any under 50 cm⁻¹ is raised to that. Vibrations from the clean face are r²SCAN+rVV10's harmonic ones for the same sort of state without the inhibitor, so they leave out any entropy that crowding takes. Estimated vibrations come from a rule of ours, which turns a gas's rigid motions into soft vibrations and is fitted to calculated ones, so their prefactors are only typical ones. On 919 calculated states, most of them outside that fit, it misses the free energy's thermal part by 12% on average (about 13-fold in a rate at 280 °C), and by far more with bulky ligands, so it's shifted to match a like calculated state where there is one. Every site is taken to cover 0.2 nm², to match the calculated one, to ignore its neighbours and to trap each molecule that strikes it while it's empty. Desorption follows from that by detailed balance. “At once” marks a constant over kT/h, about 10¹³ s⁻¹, where this theory fails and no spread is given. A reaction's rate is how fast an unreacted site is converted for good, if that were its only reaction. A product can fall back until its by-product leaves, or until a further step uses it up, which is assumed to take a second. Only the time that a site spends unreacted is counted, so a rate can exceed that step's. A reaction with no barrier, whose product lies below the bound molecule, is taken straight from the gas, with no wait as that molecule, so its rate is an upper limit. A layer's group that leaves as a molecule counts as lost only once it's in the gas. An H atom that splits off an arriving molecule on a metal is assumed not to return. The rate includes the wait for a molecule, so it can't exceed the collisions, and methods that all reach that limit may still differ on the barrier. Tunnelling, other conformers and a weakly bound molecule's free gliding are left out, so the spread isn't the whole error. These are single steps on an ideal face, and not rates of growth.", "celsius": [250, 400, 550], "pressures_Pa": {"precursor": 10, "inhibitor": 100, "co-reactant": 100}}, "surfaces": {"Mo(110)": {"is": "bare Mo(110)", "work_function_eV": {"r²SCAN+rVV10": 4.74}}, "SiO₂": {"is": "amorphous SiO₂ with 4.1 OH per nm²", "note": "This is one patch of 1.5 nm² of one glass, whose sites differ from each other and from other patches'. It has strained small rings, and hollows about 5 Å deep.", "its_form_here": "These are the values of another form of the surface, 0.02 eV below the prepared one in r²SCAN+rVV10, to which it relaxed once a molecule was taken off.", "slab's_band_edges_from_the_vacuum_eV": {"r²SCAN+rVV10": {"highest_filled": -7.92, "lowest_empty": -1.73}, "HSE06-D3(BJ)": {"highest_filled": -8.86, "lowest_empty": -1.55}}}}, "precursor_on_the_clean_surfaces": {"Mo(110)": {"cell": "1.12 nm², 64 atoms before the gas, 3×3 k-points and 540 eV", "doubts": ["Some of these results are doubtful; see the notes after them."], "whole_molecule": {"held_by": "4 bonds between its Mo and the face's Mo, 4 bonds between its O and the face's Mo and 5 bonds between its Cl and the face's Mo", "shortest_distances_Å": {"its Mo to the face's Mo": 2.39, "its O to the face's Mo": 1.91, "its Cl to the face's Mo": 2.51}, "its_most_stretched_bond": "Mo–Cl, by 27%", "bader_charge_of_the_bound_molecule_e": -2.42, "binding_energy_eV": {"r²SCAN+rVV10": -5.06, "rev-vdW-DF2": -4.54, "optB88-vdW": -4.52, "spread": "0.54 eV (11%)"}, "vibrations": "calculated", "desorption": {"log10_prefactor_per_second_at_400_C": 17.6, "log10_rate_constant_per_second": {"r²SCAN+rVV10": [-30.1, -19.5, -12.7], "rev-vdW-DF2": [-25.1, -15.5, -9.5], "optB88-vdW": [-24.9, -15.4, -9.4], "spread": [4.1, 3.3]}}}, "fastest_reaction_by_r²SCAN+rVV10_at_400_C": {"equation": "MoO₂Cl₂ → MoO₂Cl* + Cl*", "doubts": ["Some of these results are doubtful; see the notes after them."], "sort": "scission of its Mo–Cl bond", "bader_charge_of_the_gas's_atoms_at_its_end_e": -2.71, "reaction_energy_eV": {"r²SCAN+rVV10": -5.98, "rev-vdW-DF2": -5.35, "optB88-vdW": -5.3, "spread": "0.68 eV (11%)"}, "vibrations": "calculated", "notes_on_the_results": {"doubts": ["No barrier was found on the path to its product, so its rate is an upper limit.", "Its reaction energy is that of a lower form of the product, to which no way was calculated."]}}, "log10_rate_of_the_fastest_reaction_per_site_per_second": {"r²SCAN+rVV10": [4.2, 4.2, 4.1], "rev-vdW-DF2": [4.2, 4.2, 4.1], "optB88-vdW": [4.2, 4.2, 4.1], "spread": [0.0, 0.0, 0.0]}, "other_reactions": [{"equation": "MoO₂Cl₂ → MoOCl* + O* + Cl*, in which further bonds part too", "doubts": ["Some of these results are doubtful; see the notes after them."], "r²SCAN+rVV10": {"top_eV": -5.16, "reaction_energy_eV": -6.15}, "notes_on_the_results": {"doubts": ["Another proposed path, which might be lower, came to nothing in DFT.", "One of its bonds parts where no saddle was located, so its saddle is that of another stage.", "Bonds other than its own changed too, and the energies include that."]}}], "notes_on_the_results": {"doubts": ["The bound molecule has a bond far longer than in the gas (Mo–Cl, by 27%), so it's only loosely called whole.", "The single point of the bound molecule has a force of 0.18 eV/Å, where the run that made its structure had 0.02. That run had no spin, and the single point has moments."]}}, "SiO₂": "It isn't given here."}, "inhibitor_on_the_clean_surfaces": {"Mo(110)": {"cell": "1.12 nm², 64 atoms before the gas, 3×3 k-points and 510 eV", "whole_molecule": {"held_by": "2 bonds between its C and the face's Mo and 1 bond between its N and the face's Mo", "shortest_distances_Å": {"its C to the face's Mo": 2.64, "its N to the face's Mo": 2.62}, "its_most_stretched_bond": "Si–N, by 3%", "bader_charge_of_the_bound_molecule_e": -0.17, "binding_energy_eV": {"r²SCAN+rVV10": -1.08, "rev-vdW-DF2": -0.86, "optB88-vdW": -0.92, "spread": "0.22 eV (20%)"}, "vibrations": "calculated", "desorption": {"log10_prefactor_per_second_at_400_C": 19.3, "log10_rate_constant_per_second": {"r²SCAN+rVV10": [9.2, 11.5, 12.9], "rev-vdW-DF2": [11.3, 13.1, "at once"], "optB88-vdW": [10.8, 12.7, "at once"], "spread": [2.1, 1.6, null]}}}, "fastest_reaction_by_r²SCAN+rVV10_at_400_C": {"equation": "SiMe₃(NHSiMe₃) → SiMe₃* + NHSiMe₃*", "doubts": ["Some of these results are doubtful; see the notes after them."], "sort": "scission of its Si–NHSiMe₃ bond", "lengths_at_its_top_Å": {"Si–N, parting": 2.31}, "reaction_energy_eV": {"r²SCAN+rVV10": -2.44, "rev-vdW-DF2": -2.16, "optB88-vdW": -2.11, "spread": "0.33 eV (14%)"}, "vibrations": "calculated and estimated", "log10_prefactor_per_second_at_400_C": 12.4, "notes_on_the_results": {"doubts": ["A constrained structure stands in for its transition state, so its rate is rough. By r²SCAN+rVV10 at 400 °C its product mostly falls back, so its rate rests on the assumed further step, and would be higher if that is quicker, as when its parts move apart on the metal or one of them desorbs.", "On its path the molecule comes near its periodic image, so the values include that contact."]}}, "other_reactions": [{"equation": "SiMe₃(NHSiMe₃) → C₆H₁₈NSi₂* + H*, by C–H scission", "doubts": ["Some of these results are doubtful; see the notes after them."], "r²SCAN+rVV10": {"reaction_energy_eV": -2.24}, "notes_on_the_results": {"doubts": ["Its reaction energy is that of a lower form of the product, to which no way was calculated."]}}, {"equation": "SiMe₃(NHSiMe₃) → hmds* + H*, by N–H scission", "r²SCAN+rVV10": {"reaction_energy_eV": -1.67}}]}, "SiO₂": {"cell": "1.45 nm², 101 atoms before the gas, 1×1 k-points and 540 eV", "whole_molecule": {"held_by": "1 hydrogen bond between its N and the face's H", "shortest_distances_Å": {"its N to the face's H": 1.59}, "bader_charge_of_the_bound_molecule_e": 0.12, "binding_energy_eV": {"r²SCAN+rVV10": -1.11, "rev-vdW-DF2": -1.08, "optB88-vdW": -1.38, "HSE06-D3(BJ)": -1.26, "ωB97M-V": -1.08, "spread": "0.30 eV (27%)"}, "vibrations": "calculated", "desorption": {"log10_prefactor_per_second_at_400_C": 18.6, "log10_rate_constant_per_second": {"r²SCAN+rVV10": [8.9, 11.1, 12.5], "rev-vdW-DF2": [9.1, 11.3, 12.6], "optB88-vdW": [6.3, 9.1, 10.8], "HSE06-D3(BJ)": [7.4, 9.9, 11.5], "ωB97M-V": [9.2, 11.3, 12.6], "spread": [2.9, 2.2, 1.8]}}}, "fastest_reaction_by_r²SCAN+rVV10_at_400_C": {"equation": "O–H* + SiMe₃(NHSiMe₃) → O–SiMe₃* + SiMe₃(NH₂)", "sort": "exchange of its NHSiMe₃ with the face's O–H", "lengths_at_its_top_Å": {"O–H, parting": 2.35, "H–N, forming": 1.02, "Si–O, forming": 2.11}, "reaction_energy_with_the_by_product_in_the_gas_eV": {"r²SCAN+rVV10": -0.79, "rev-vdW-DF2": -0.74, "optB88-vdW": -0.82, "HSE06-D3(BJ)": -0.78, "ωB97M-V": -0.78, "spread": "0.08 eV (10%)"}, "desorption_barrier_of_the_by_product_eV": {"r²SCAN+rVV10": 0.65, "rev-vdW-DF2": 0.59, "optB88-vdW": 0.87, "HSE06-D3(BJ)": 0.74, "ωB97M-V": 0.72, "spread": "0.28 eV (43%)"}, "vibrations": "calculated", "log10_prefactor_per_second_at_400_C": 11.4}, "other_reactions": [{"equation": "SiMe₃(NHSiMe₃) → hmds* + H*, by N–H scission, opening one of the face's Si–O bonds", "r²SCAN+rVV10": {"reaction_energy_eV": -0.59}, "notes_on_the_results": {"doubts": ["At 400 °C its product mostly falls back."]}}]}}, "inhibitor_layers": {"Mo(110)": {"form": "a layer of SiC₃H₁₀N and SiC₃H₉ from SiMe₃(NHSiMe₃), held by N–Mo bonds (SiMe₃(NHSiMe₃) → SiC₃H₁₀N* + SiC₃H₉*)", "molecules_in_the_cell": 2, "molecules_per_nm2": 1.3, "height_Å": 5.6, "bonds_to_the_face_of_its_largest_fragment": {"N–Mo": {"for_each_molecule": 2.0, "mean_Å": 2.2}}, "share_of_the_face_hidden_from_above": 0.83, "widest_opening_from_above_Å": 1.4, "widest_opening_with_one_missing_Å": 6.6, "energy_of_adding_the_first_eV": {"r²SCAN+rVV10": -2.53, "rev-vdW-DF2": -2.29, "optB88-vdW": -2.2, "spread": "0.33 eV (13%)"}, "loss_by_heat": {"equation": "C₃H₁₀NSi* → CH₃* + C₂H₇NSi*", "doubts": ["Only the scission of one of each molecule's Si–C bonds was searched. Its other bonds may part far sooner.", "Some of these results are doubtful; see the notes after them."], "top_eV": {"r²SCAN+rVV10": 0.85, "rev-vdW-DF2": 0.86, "optB88-vdW": 1.04, "spread": "0.19 eV (22%)"}, "reaction_energy_eV": {"r²SCAN+rVV10": -0.58, "rev-vdW-DF2": -0.47, "optB88-vdW": -0.27, "spread": "0.31 eV (53%)"}, "vibrations": "calculated and estimated", "log10_rate_of_crossing_its_top_per_molecule_per_second": {"r²SCAN+rVV10": [4.9, 6.6, 7.7], "rev-vdW-DF2": [4.8, 6.5, 7.6], "optB88-vdW": [3.1, 6.5]}, "notes_on_the_results": {"doubts": ["By r²SCAN+rVV10 at 400 °C its product mostly falls back, so its rate of crossing is an upper limit on its decomposing by this path.", "In C₃H₁₀NSi* → CH₃* + C₂H₇NSi* nothing was followed to the gas. Its products lie where the path ended, which may be far above their lowest places. So the molecule may decompose nearly as fast as it crosses that top."]}}}, "SiO₂": {"form": "a layer of SiC₃H₉ from SiMe₃(NHSiMe₃), held by Si–O bonds, in place of some of the face's H (SiMe₃(NHSiMe₃) + H* → SiC₃H₉* + SiC₃H₁₁N)", "molecules_in_the_cell": 4, "molecules_per_nm2": 2.8, "height_Å": 3.1, "bonds_to_the_face": {"Si–O": {"for_each_molecule": 1.0, "mean_Å": 1.67}}, "share_of_the_face_hidden_from_above": 0.79, "widest_opening_from_above_Å": 3.2, "widest_opening_with_one_missing_Å": 5.1, "face's_protons_left_in_the_cell": {"O–H": 2}, "energy_of_adding_the_first_eV": {"r²SCAN+rVV10": -0.87, "rev-vdW-DF2": -0.81, "optB88-vdW": -0.94, "HSE06-D3(BJ)": -0.91, "ωB97M-V": -0.88, "spread": "0.13 eV (15%)"}, "loss_by_heat": {"equation": "C₃H₉OSi* + H* → C₃H₁₀OSi", "doubts": ["Some of these results are doubtful; see the notes after them."], "top_eV": {"r²SCAN+rVV10": 1.49, "rev-vdW-DF2": 1.4, "optB88-vdW": 1.46, "HSE06-D3(BJ)": 1.59, "ωB97M-V": 1.52, "spread": "0.19 eV (13%)"}, "reaction_energy_with_the_by_product_in_the_gas_eV": {"r²SCAN+rVV10": 2.16, "rev-vdW-DF2": 1.95, "optB88-vdW": 2.21, "HSE06-D3(BJ)": 2.31, "ωB97M-V": 2.17, "spread": "0.36 eV (17%)"}, "vibrations": "calculated and estimated", "log10_rate_per_molecule_per_second": {"r²SCAN+rVV10": [-1.4, 2.0, 4.1], "rev-vdW-DF2": [-0.4, 2.7, 4.7], "optB88-vdW": [-1.4, 2.1, 4.3], "HSE06-D3(BJ)": [-2.5, 1.3, 3.5], "ωB97M-V": [-1.7, 1.8, 3.9], "spread": [2.1, 1.4, 1.2]}, "notes_on_the_results": {"doubts": ["Its top has no imaginary vibration among the atoms that were moved, so it's very flat, or needs more of the face to move.", "A path with a saddle 0.28 eV lower was passed over, for its poorer product or its other stages.", "The step C₃H₉OSi* + H* → C₃H₁₀OSi uses up a cell's 2 remaining acidic H, so by itself it can take at most 2 of its 4 molecules, and only thins the layer.", "The layer is crowded, in that its weakest molecule gains 0.4 eV less than a lone one in r²SCAN+rVV10. Any one molecule's loss can relieve that, so a fast loss may only thin the layer."]}}, "loss_by_H₂": {"equation": "C₃H₉Si* + H₂ → C₃H₁₀Si + H*", "doubts": ["Some of these results are doubtful; see the notes after them."], "top_eV": {"r²SCAN+rVV10": 2.46, "rev-vdW-DF2": 2.38, "optB88-vdW": 2.44, "HSE06-D3(BJ)": 2.45, "ωB97M-V": 2.59, "spread": "0.21 eV (9%)"}, "reaction_energy_with_the_by_product_in_the_gas_eV": {"rev-vdW-DF2": 1.13, "optB88-vdW": 1.4, "HSE06-D3(BJ)": 1.21, "ωB97M-V": 1.29}, "vibrations": "calculated", "log10_rate_per_molecule_per_second": {"rev-vdW-DF2": [-19.4, -14.2, -10.9], "optB88-vdW": [-19.9, -14.6, -11.2], "HSE06-D3(BJ)": [-20.0], "ωB97M-V": [-21.4, -15.7, -12.1]}, "notes_on_the_results": {"doubts": ["The layer is crowded, in that its weakest molecule gains 0.4 eV less than a lone one in r²SCAN+rVV10. Any one molecule's loss can relieve that, so a fast loss may only thin the layer."]}}}}, "precursor_on_a_full_layer": {"Mo(110)": {"note": "These take the layer as given, though r²SCAN+rVV10 doesn't show it to stay at 250 or 400 or 550 °C.", "cell": "1.54 nm², with 144 atoms in the slab and its layer, 2×2 k-points and a cutoff of 540 eV", "doubts": ["Some of these results are doubtful; see the notes after them."], "not_searched": ["No further reaction was searched, since in the learned potential the precursor reacts freely with the face itself."], "whole_molecule": {"held_by": "the charge that it has traded with the surface, with no bond or hydrogen bond, going by distances", "shortest_distances_Å": {"its Mo to an inhibitor's H": 3.11}, "height_of_its_Mo_above_the_undisturbed_layer's_highest_heavy_atom_Å": 1.7, "bader_charge_of_the_bound_molecule_e": -0.43, "binding_energy_eV": {"r²SCAN+rVV10": -0.61, "rev-vdW-DF2": -0.52, "optB88-vdW": -0.67, "spread": "0.15 eV (25%)"}, "vibrations": "estimated", "desorption": {"log10_prefactor_per_second_at_400_C": 16.4, "log10_rate_constant_per_second": {"r²SCAN+rVV10": [11.9, 13.0, "at once"], "rev-vdW-DF2": [12.8, "at once", "at once"], "optB88-vdW": [11.4, 12.5, 13.2], "spread": [1.4, null, null]}}}, "fastest_reaction_by_r²SCAN+rVV10_at_400_C": {"equation": "MoO₂Cl₂ → MoO₂Cl* + Cl*", "doubts": ["Some of these results are doubtful; see the notes after them."], "sort": "scission of its Mo–Cl bond", "lengths_at_its_top_Å": {"Mo–Cl, parting": 2.52}, "barrier_eV": "Its top lies below the bound state that is given.", "top_eV": {"r²SCAN+rVV10": -4.04, "rev-vdW-DF2": -3.41, "optB88-vdW": -3.42, "spread": "0.63 eV (16%)"}, "reaction_energy_eV": {"r²SCAN+rVV10": -4.35, "rev-vdW-DF2": -3.72, "optB88-vdW": -3.67, "spread": "0.68 eV (16%)"}, "vibrations": "from the clean face and estimated", "notes_on_the_results": {"doubts": ["Its saddle wasn't followed down to the reactants and the products.", "The search moved inhibitors by up to 2.3 Å across the face, and the energies include that. No barrier to those moves was calculated, so the layer may block more than this shows."]}}, "log10_rate_of_the_fastest_reaction_per_site_per_second": {"r²SCAN+rVV10": [4.2, 4.2, 4.1], "rev-vdW-DF2": [4.2, 4.2, 4.1], "optB88-vdW": [4.2, 4.2, 4.1], "spread": [0.0, 0.0, 0.0]}, "other_reactions": [{"equation": "MoO₂Cl₂ → its products* (Mo–Cl parted)", "doubts": ["Some of these results are doubtful; see the notes after them."], "r²SCAN+rVV10": {"reaction_energy_eV": -4.26}, "notes_on_the_results": {"doubts": ["No barrier was found.", "That nothing hinders its way from the gas is the learned potential's finding alone.", "The search moved inhibitors by up to 2.2 Å across the face, and the energies include that. No barrier to those moves was calculated, so the layer may block more than this shows."]}}], "notes_on_the_results": {"doubts": ["The bound precursor is partly or wholly an ion, with no bond to the face or the layer. Such ions repel, so this binding holds only for about one to a cell, and doesn't show that they would fill the sites. No hybrid checked that transfer of charge, which semilocal functionals tend to overstate."]}}, "SiO₂": {"note": "These take the layer as given, though r²SCAN+rVV10 doesn't show it to stay at 400 or 550 °C.", "cell": "1.45 nm², with 149 atoms in the slab and its layer, 1×1 k-points and a cutoff of 540 eV", "whole_molecule": {"held_by": "no bond or hydrogen bond, going by distances", "shortest_distances_Å": {"its Mo to an inhibitor's H": 3.13}, "height_of_its_Mo_above_the_undisturbed_layer's_highest_heavy_atom_Å": 0.6, "bader_charge_of_the_bound_molecule_e": -0.01, "binding_energy_eV": {"r²SCAN+rVV10": -0.42, "rev-vdW-DF2": -0.33, "optB88-vdW": -0.54, "HSE06-D3(BJ)": -0.55, "ωB97M-V": -0.47, "spread": "0.22 eV (52%)"}, "vibrations": "estimated", "desorption": {"log10_rate_constant_per_second": {"r²SCAN+rVV10": ["at once", "at once", "at once"], "rev-vdW-DF2": ["at once", "at once", "at once"], "optB88-vdW": [12.6, "at once", "at once"], "HSE06-D3(BJ)": [12.5, "at once", "at once"], "ωB97M-V": ["at once", "at once", "at once"]}}}, "fastest_reaction_by_r²SCAN+rVV10_at_400_C": {"equation": "O–H* + MoO₂Cl₂ → O–MoO₂Cl* + HCl", "sort": "exchange of its Cl with the face's O–H", "lengths_at_its_top_Å": {"O–H, parting": 1.25, "H–Cl, forming": 1.5, "Mo–O, forming": 2.0}, "barrier_eV": {"r²SCAN+rVV10": 1.14, "rev-vdW-DF2": 1.32, "optB88-vdW": 1.26, "HSE06-D3(BJ)": 1.24, "ωB97M-V": 1.15, "spread": "0.18 eV (16%)"}, "top_eV": {"r²SCAN+rVV10": 0.72, "rev-vdW-DF2": 0.99, "optB88-vdW": 0.72, "HSE06-D3(BJ)": 0.7, "ωB97M-V": 0.68, "spread": "0.31 eV (43%)"}, "reaction_energy_with_the_by_product_in_the_gas_eV": {"r²SCAN+rVV10": 0.28, "rev-vdW-DF2": 0.5, "optB88-vdW": 0.28, "HSE06-D3(BJ)": 0.2, "ωB97M-V": 0.13, "spread": "0.37 eV (132%)"}, "desorption_barrier_of_the_by_product_eV": {"r²SCAN+rVV10": 0.18, "rev-vdW-DF2": 0.17, "optB88-vdW": 0.22, "HSE06-D3(BJ)": 0.2, "ωB97M-V": 0.18, "spread": "0.05 eV (28%)"}, "vibrations": "calculated and estimated", "log10_prefactor_per_second_at_400_C": 11.4}, "log10_rate_of_the_fastest_reaction_per_site_per_second": {"r²SCAN+rVV10": [-7.8, -6.3, -5.4], "rev-vdW-DF2": [-10.5, -8.4, -7.1], "optB88-vdW": [-7.8, -6.3, -5.4], "HSE06-D3(BJ)": [-7.6, -6.2], "ωB97M-V": [-7.4, -6.1, -5.1]}, "other_reactions": [{"equation": "O–[C₃H₉Si]* + MoO₂Cl₂ → O–MoOCl₂(O[C₃H₉Si])*, where the inhibitor's group is in square brackets", "r²SCAN+rVV10": {"reaction_energy_eV": -0.4}, "notes_on_the_results": {"doubts": ["At 400 °C its product mostly falls back."]}}]}}, "precursor_on_a_layer_with_one_molecule_missing": {"Mo(110)": {"note": "These take the layer as given, though r²SCAN+rVV10 doesn't show it to stay at 250 or 400 or 550 °C.", "cell": "1.54 nm², with 116 atoms in the slab and its layer, 2×2 k-points and a cutoff of 540 eV", "not_searched": ["No further reaction was searched, since in the learned potential the precursor reacts freely with the face itself."], "whole_molecule": "No adsorbed state in which it stays whole is given.", "fastest_reaction_by_r²SCAN+rVV10_at_400_C": {"equation": "MoO₂Cl₂ → MoO₂Cl* + Cl*", "doubts": ["Some of these results are doubtful; see the notes after them."], "sort": "scission of its Mo–Cl bond", "reaction_energy_eV": {"r²SCAN+rVV10": -5.55, "rev-vdW-DF2": -5.09, "optB88-vdW": -5.09, "spread": "0.46 eV (8%)"}, "vibrations": "from the clean face", "notes_on_the_results": {"doubts": ["No barrier was found on the path to its product, so its rate is an upper limit.", "That nothing hinders its way from the gas is the learned potential's finding alone."]}}, "log10_rate_of_the_fastest_reaction_per_site_per_second": {"r²SCAN+rVV10": [4.2, 4.2, 4.1], "rev-vdW-DF2": [4.2, 4.2, 4.1], "optB88-vdW": [4.2, 4.2, 4.1], "spread": [0.0, 0.0, 0.0]}, "other_reactions": [{"equation": "MoO₂Cl₂ → its products* (Mo–Cl parted)", "doubts": ["Some of these results are doubtful; see the notes after them."], "r²SCAN+rVV10": {"reaction_energy_eV": -5.67}, "notes_on_the_results": {"doubts": ["No barrier was found.", "That nothing hinders its way from the gas is the learned potential's finding alone."]}}], "notes_on_the_results": {"doubts": ["No sound bound state of the whole precursor was found, but a pose reacted as DFT relaxed it."]}}, "SiO₂": {"note": "These take the layer as given, though r²SCAN+rVV10 doesn't show it to stay at 400 or 550 °C.", "cell": "1.45 nm², with 137 atoms in the slab and its layer, 1×1 k-points and a cutoff of 540 eV", "whole_molecule": {"held_by": "no bond or hydrogen bond, going by distances", "shortest_distances_Å": {"its Mo to the face's O": 3.38}, "height_of_its_Mo_above_the_undisturbed_layer's_highest_heavy_atom_Å": 0.0, "bader_charge_of_the_bound_molecule_e": -0.01, "binding_energy_eV": {"r²SCAN+rVV10": -0.52, "rev-vdW-DF2": -0.45, "optB88-vdW": -0.67, "HSE06-D3(BJ)": -0.67, "ωB97M-V": -0.55, "spread": "0.22 eV (42%)"}, "vibrations": "estimated", "desorption": {"log10_rate_constant_per_second": {"r²SCAN+rVV10": [12.8, "at once", "at once"], "rev-vdW-DF2": ["at once", "at once", "at once"], "optB88-vdW": [11.3, 12.5, 13.2], "HSE06-D3(BJ)": [11.4, 12.5, 13.2], "ωB97M-V": [12.5, "at once", "at once"]}}}, "fastest_reaction_by_r²SCAN+rVV10_at_400_C": {"equation": "O–H* + MoO₂Cl₂ → O–MoO₂Cl* + HCl", "sort": "exchange of its Cl with the face's O–H", "lengths_at_its_top_Å": {"O–H, parting": 1.27, "H–Cl, forming": 1.51, "Mo–O, forming": 2.05}, "barrier_eV": {"r²SCAN+rVV10": 0.75, "rev-vdW-DF2": 0.79, "optB88-vdW": 0.82, "HSE06-D3(BJ)": 0.86, "ωB97M-V": 0.87, "spread": "0.12 eV (16%)"}, "top_eV": {"r²SCAN+rVV10": 0.22, "rev-vdW-DF2": 0.34, "optB88-vdW": 0.14, "HSE06-D3(BJ)": 0.2, "ωB97M-V": 0.31, "spread": "0.20 eV (91%)"}, "reaction_energy_with_the_by_product_in_the_gas_eV": {"r²SCAN+rVV10": 0.15, "rev-vdW-DF2": 0.2, "optB88-vdW": 0.04, "HSE06-D3(BJ)": 0.02, "ωB97M-V": 0.08, "spread": "0.18 eV (120%)"}, "desorption_barrier_of_the_by_product_eV": {"r²SCAN+rVV10": 0.44, "rev-vdW-DF2": 0.37, "optB88-vdW": 0.44, "HSE06-D3(BJ)": 0.4, "ωB97M-V": 0.39, "spread": "0.07 eV (16%)"}, "vibrations": "calculated and estimated", "log10_prefactor_per_second_at_400_C": 12.3}, "log10_rate_of_the_fastest_reaction_per_site_per_second": {"r²SCAN+rVV10": [-2.1, -1.7, -1.4], "rev-vdW-DF2": [-3.3, -2.6, -2.2], "optB88-vdW": [-1.4, -1.1, -0.9], "HSE06-D3(BJ)": [-1.9, -1.5, -1.3], "ωB97M-V": [-3.0, -2.4, -2.0], "spread": [1.9, 1.5, 1.3]}, "other_reactions": [{"equation": "O–[C₃H₉Si]* + MoO₂Cl₂ → O–MoO₂Cl* + [C₃H₉Si]Cl, where the inhibitor's group is in square brackets", "r²SCAN+rVV10": {"top_eV": 0.93, "reaction_energy_with_the_by_product_in_the_gas_eV": 0.21}}]}}, "comparison": {"about": "These are calculated steps on ideal slabs, and no forecast of whether or where a film grows, even where the methods agree. A rule that we built on such steps called 22 of 50 published cases of selective deposition rightly (44%), where always saying “no selectivity” gets 25. What follows comes from the same states as the rates above. The precursor's uptake is how often an empty site gains it for at least a second. Where the bound molecule stays that long, every collision is assumed to count, less any that a calculated saddle before that state turns back. Otherwise it's the collisions times the chance of its likeliest reaction that leaves its central atom there. It has a range where a product can fall back or carry that atom off, or where the whole molecule, if it ignored its neighbours, would fill most sites but leaves within a second, as the further step that uses that state up takes a second or no time. Where r²SCAN+rVV10 has a by-product leave within that second, its calculated exit is the further step, and gives no range. By our own criterion the inhibitor stays where a lone molecule takes the layer's form within 100 s at 100 Pa, and then can't return to the gas within a second. A form that loses an H to a metal, or an acidic one to a bare metallic nitride's N or a metal's adsorbed O (whose hop to the metal is assumed), stays instead unless it's over 0.2 eV uphill in free energy, with that H adsorbed or gone as H₂ at 0.1 Pa, and always where we lack the H's energy. The layer is then taken to be complete, unless heat removes one of its molecules, or takes one over the top of a scission on a metal (other than a β hydrogen's), within a second, which may only thin it, and the precursor then has no rate. Nor has it where a form that wouldn't last crosses such a top, or loses one of two fragments other than H, sooner than it returns to the gas. Otherwise, where no form stays the surface is taken to be clean, though a few molecules may still break there, and where only another form does, whose layer wasn't calculated, the precursor has no rate. A layer is full by our own cut-off on what a further molecule gains, and a missing molecule's site is as it was before the inhibitor came. Further bonds, cross-links and reactions of a molecule's leftover ligands are left out, and only a few sorts of loss were searched. A form that has given off a by-product is assumed not to return, though on a hydroxylated oxide it might, by taking a neighbouring OH's proton.", "the_inhibitor's_fate": {"Mo(110)": {"note": "These leave out a possible way of decomposing, which wasn't searched.", "rev-vdW-DF2": ["thins or decomposes", "stays in another form", "stays in another form"], "optB88-vdW": ["thins or decomposes", "stays in another form", "stays in another form"]}, "SiO₂": {"r²SCAN+rVV10": ["stays", "is thinned by heat", "is thinned by heat"], "rev-vdW-DF2": ["stays", "is thinned by heat", "is thinned by heat"], "optB88-vdW": ["stays", "is thinned by heat", "is thinned by heat"], "HSE06-D3(BJ)": ["stays", "is thinned by heat", "is thinned by heat"], "ωB97M-V": ["stays", "is thinned by heat", "is thinned by heat"]}}, "at_400_C": {"the inhibitor": "By r²SCAN+rVV10, on Mo(110) the inhibitor stays in another form, and on SiO₂ it is thinned by heat. On SiO₂ heat removes a better-held molecule of the layer in very roughly 10^-2 s (C₃H₉OSi* + H* → C₃H₁₀OSi, +2.2 eV), but that uses up the acidic H, and so only thins it. What that leaves can differ from the calculated gap."}}}